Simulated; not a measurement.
{"formula": "C5H14Cl2N2O3Pt", "space_group": "P-1", "property": "orbital make-up of the electronic states", "method": {"name": "r²SCAN+rVV10, with Löwdin's projections of the states", "program": "our DFT code", "known_error": "In our tests on 61 crystals, our DFT code and VASP agreed within 0.05 eV on a centre and 1 point on a share nine times in ten, but another choice of orbitals often changes a share by 10 to 60% of itself, and typically moves a centre by 0.1 eV, or by 0.3 for an early metal's d and 0.7 for a metal's p."}, "notes": ["Our DFT code projects the states on free atoms' orbitals, made orthogonal by Löwdin's method, and our own script averages over energy, so counts and shares are approximate.", "A shell's centre is the mean energy of the middle 80% of its filled states, over all its element's atoms, and its marks are the means around their 10% and 90% points. Its count includes its share of the bonds, so a formally empty shell has one too.", "What a shell has below the lowest energy that is counted, as in the 2s bands of N, O and F, is left out, so its count can be short.", "Energies are from the valence-band top, and states are counted down to −12 eV. A shell may have gaps between its marks, so its centre is a mean and needn't be a level. Weight in a distant band can pull a mark far out, and the centre too.", "The shares of the highest filled and the lowest empty state are means over any states that are degenerate with them. Those within 0.3 eV can differ, since a flatter band nearby can outweigh that state.", "The rest of the states lies in shells that aren't named, such as most elements' outer s, or in no orbital, as between the atoms. Most metals' empty p shells aren't projected on, so their neighbours' counts and shares take in part of that weight.", "These states are calculated without spin–orbit coupling, which would split Pt 5d.", "The remaining notes are on the crystal's structure and ground state.", "In a crystal of molecules, the gap in r²SCAN+rVV10 was typically 35 to 45% narrower than by G₀W₀ in our tests.", "With spin–orbit coupling a gap in r²SCAN+rVV10 is usually too narrow, so it needn't be nearer the real one than the gap without."], "values": {"filled_shells": {"N 2p": {"electrons_per_atom": 3.3, "centre_eV": -6.9, "lower_mark_eV": -9.8, "upper_mark_eV": -2.3}, "H 1s": {"electrons_per_atom": 0.5, "centre_eV": -5.72, "lower_mark_eV": -9.6, "upper_mark_eV": -3.5}, "Pt 5d": {"electrons_per_atom": 8.5, "centre_eV": -1.84, "lower_mark_eV": -5.3, "upper_mark_eV": -0.1}, "C 2p": {"electrons_per_atom": 2.9, "centre_eV": -5.16, "lower_mark_eV": -8.4, "upper_mark_eV": -3.0}, "O 2p": {"electrons_per_atom": 4.7, "centre_eV": -4.87, "lower_mark_eV": -9.1, "upper_mark_eV": -1.9}, "Cl 3p": {"electrons_per_atom": 5.5, "centre_eV": -2.43, "lower_mark_eV": -4.7, "upper_mark_eV": -0.5}}, "shares_within_0.3_eV_of_the_valence_band_top_percent": {"Pt 5d": 56, "Cl 3p": 39, "O 2p": 1, "C 2p": 1, "H 1s": 1, "N 2p": 1, "the rest": 2}, "shares_within_0.3_eV_of_the_conduction_band_bottom_percent": {"Pt 5d": 45, "Cl 3p": 45, "H 1s": 1, "the rest": 7}, "shares_of_the_highest_filled_state_percent": {"Pt 5d": 54, "Cl 3p": 38, "O 2p": 2, "N 2p": 1, "C 2p": 1, "H 1s": 1, "the rest": 3}, "shares_of_the_lowest_empty_state_percent": {"Pt 5d": 45, "Cl 3p": 44, "H 1s": 1, "N 2p": 1, "C 2p": 1, "the rest": 8}}, "structure": {"cell": {"a": 7.349, "b": 8.483, "c": 9.207, "alpha": 102.97, "beta": 101.68, "gamma": 99.53}, "sites": [["N", "2i", 0.156, 0.1573, 0.204], ["N", "2i", 0.1678, 0.8424, 0.961], ["H", "2i", 0.0788, 0.3464, 0.4542], ["H", "2i", 0.1144, 0.1082, 0.2884], ["H", "2i", 0.1273, 0.5396, 0.4079], ["H", "2i", 0.1434, 0.4631, 0.7671], ["H", "2i", 0.1621, 0.5345, 0.1271], ["H", "2i", 0.1994, 0.3473, 0.0158], ["H", "2i", 0.276, 0.6212, 0.7091], ["H", "2i", 0.3104, 0.4318, 0.4409], ["H", "2i", 0.3475, 0.6065, 0.8992], ["H", "2i", 0.3682, 0.463, 0.1914], ["H", "2i", 0.3772, 0.9852, 0.1108], ["H", "2i", 0.4078, 0.1834, 0.3425], ["H", "2i", 0.3875, 0.8008, 0.4567], ["H", "2i", 0.4123, 0.166, 0.5722], ["Pt", "1a", 0, 0, 0], ["Pt", "1b", 0, 0, 0.5], ["C", "2i", 0.1086, 0.3273, 0.2219], ["C", "2i", 0.1029, 0.707, 0.8524], ["C", "2i", 0.1584, 0.4166, 0.3923], ["C", "2i", 0.2174, 0.4236, 0.1325], ["C", "2i", 0.2238, 0.5915, 0.8054], ["O", "2i", 0.3543, 0.1672, 0.227], ["O", "2i", 0.3561, 0.877, 0.034], ["O", "2i", 0.4876, 0.2258, 0.5171], ["Cl", "2i", 0.1133, 0.8248, 0.3275], ["Cl", "2i", 0.2638, 1.0185, 0.6933]], "relaxed_in": "r²SCAN+rVV10", "starting_structure": "a measured one from the Crystallography Open Database"}, "ground_state": {"method": "r²SCAN+rVV10", "program": "our DFT code", "energy_above_hull_meV_per_atom": 286, "magnetic_order": "none"}, "run_times": {"this_property": ["Our DFT code, r²SCAN+rVV10 single point with density of states (54 atoms, 36 k-points, 392-point k-mesh for the density of states): 4.5 min on 16 vCPUs (Intel Xeon)."]}}